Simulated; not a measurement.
{"material": "amorphous Ge₀.₈Sc₀.₂O₁.₉ on 4H-SiC", "family": "amorphous insulators on GaN and silicon carbide", "design": {"channel": "4H-SiC", "host": "Ge", "guest": "Sc", "share": 0.2, "nitrogen": 0}, "what": "one cell of amorphous Ge₀.₈Sc₀.₂O₁.₉", "formula": "Sc8Ge32O76", "method": "Quenched from the melt with the learned potential PET-MAD, which also gave the vibrations, and relaxed with its cell in r²SCAN (our DFT code). The gap with vibrations is from one snapshot, so its difference from the gap at rest is noisy. A gap is at Γ. It passes over one filled level for every 20 anions, and up to as many empty ones that are spread over fewer than ten atoms. The optical permittivity is from r²SCAN in VASP.", "check_against_measurements": {"summary": "Barriers for holes were compared with 18 photoemission values from three groups, mostly of simple oxides on GaN. A change of insulator within one group's values was 0.63 eV off, against 1.03 eV for predicting no change, but among the metal oxides alone it was hardly better than predicting no change. Barriers for electrons failed the same check (1.6 eV off, no better than no change), and oxynitrides, the interface's own dipole and the other properties are unchecked.", "properties": {"barrier for holes": {"bar": "missed, with an error in a change of 0.63 eV, where 0.5 was allowed and predicting no change gives 1.03", "least_change_taken_as_resolved": "0.65 eV"}}, "failed": {"barrier for electrons": "an error in a change of 1.63 eV, against a bar of 0.50 and 1.60 for predicting no change"}}, "known_limit": "Against 12 measured cases on GaN and SiC, ten of this method's conduction edges were within about 0.8 eV, as often high as low. MgO's was about 3 eV too low, and that of an oxide of Al and Ti 1.5 eV too high. So a change in the barrier for electrons between insulators was no better than predicting none.", "caveats": ["By our own rule, a cell is partly crystallised if its cations' strongest Bragg peak is over half a perfect crystal's. Glassy ones have 0.15 to 0.4 of it, and some lie between.", "The hybrid's gaps of these glasses can miss those of real films by about 2 eV either way. Silica's is 9.9 eV against a measured 8.9 (Afanas'ev and Stesmans, 2000), and MgO's barriers on GaN are 2.3 eV for holes and 0.1 for electrons, against a measured 1.2 and 2.8 (Supardan and colleagues, 2019)."], "quench_ps": 13.8, "partly_crystallised": false, "density_g_cm3": 3.365, "optical_permittivity_zz": 2.67, "gap_ev": {"r2scan": 3.606, "hse06": 4.749, "dielectric_dependent_pbe0": 6.787, "dielectric_dependent_pbe0_with_vibrations": 6.406}, "cations": {"Ge": {"anions_around": 4.125, "median_bond_angstrom": 1.753}, "Sc": {"anions_around": 5.875, "median_bond_angstrom": 2.151}}, "largest_force_left_ev_angstrom": 0.04, "structure_from_learned_potential": {"lattice_angstrom": [[12.526, 0.0, 0.0], [0.0, 12.526, 0.0], [0.0, 0.0, 12.526]], "sites_fractional": [["Ge", 0.3546, 0.4914, 0.862], ["O", 0.5833, 0.1727, 0.2314], ["O", 0.404, 0.5835, 0.9594], ["O", 0.4588, 0.2697, 0.7695], ["O", 0.3488, 0.4518, 0.1322], ["O", 0.578, 0.7678, 0.0412], ["Ge", 0.6895, 0.2735, 0.5491], ["Ge", 0.391, 0.4539, 0.4704], ["O", 0.3248, 0.3719, 0.9221], ["Sc", 0.5799, 0.5962, 0.9819], ["O", 0.783, 0.8523, 0.0845], ["O", 0.9847, 0.4796, 0.4437], ["Sc", 0.105, 0.5807, 0.9058], ["Sc", 0.2179, 0.6333, 0.6572], ["O", 0.4506, 0.5039, 0.7586], ["O", 0.1174, 0.0044, 0.5043], ["O", 0.8924, 0.9946, 0.4904], ["Sc", 0.8586, 0.9956, 0.3376], ["O", 0.3246, 0.0082, 0.4122], ["O", 0.2882, 0.4951, 0.5618], ["Ge", 0.8103, 0.7751, 0.1992], ["Ge", 0.0132, 0.1987, 0.2199], ["O", 0.9109, 0.1174, 0.2549], ["O", 0.8809, 0.8477, 0.2871], ["Ge", 0.6341, 0.1318, 0.3525], ["Ge", 0.4213, 0.8191, 0.8855], ["O", 0.9361, 0.4472, 0.1446], ["O", 0.8691, 0.7469, 0.7745], ["O", 0.3911, 0.3163, 0.5156], ["O", 0.3578, 0.4818, 0.342], ["O", 0.7044, 0.0168, 0.3446], ["O", 0.7258, 0.6859, 0.9197], ["O", 0.4787, 0.9035, 0.6026], ["O", 0.512, 0.7168, 0.8319], ["Ge", 0.3844, 0.2601, 0.6563], ["Ge", 0.0202, 0.3437, 0.4342], ["O", 0.1879, 0.6387, 0.0228], ["O", 0.0945, 0.4849, 0.6437], ["O", 0.315, 0.0251, 0.1777], ["Ge", 0.8262, 0.529, 0.1427], ["Ge", 0.3185, 0.6566, 0.0506], ["O", 0.369, 0.6535, 0.181], ["Sc", 0.6077, 0.2171, 0.7806], ["O", 0.9305, 0.2656, 0.5071], ["O", 0.1377, 0.6537, 0.5227], ["O", 0.1308, 0.1241, 0.2375], ["Ge", 0.8527, 0.383, 0.8181], ["Ge", 0.8471, 0.6382, 0.8604], ["O", 0.2569, 0.8381, 0.5679], ["O", 0.093, 0.686, 0.7496], ["Ge", 0.2595, 0.1549, 0.1949], ["Ge", 0.5982, 0.0073, 0.8664], ["Ge", 0.9922, 0.3748, 0.0375], ["Sc", 0.5199, 0.0557, 0.5937], ["O", 0.0163, 0.2483, 0.0893], ["Ge", 0.5687, 0.2928, 0.1641], ["O", 0.3289, 0.8396, 0.7797], ["O", 0.6985, 0.9117, 0.8873], ["Ge", 0.2184, 0.9217, 0.4609], ["Ge", 0.9791, 0.7429, 0.6894], ["Ge", 0.3725, 0.8335, 0.6463], ["O", 0.4792, 0.9432, 0.9027], ["Ge", 0.9958, 0.9885, 0.5766], ["O", 0.5758, 0.2225, 0.6093], ["O", 0.3318, 0.2174, 0.2951], ["O", 0.8289, 0.517, 0.7861], ["O", 0.4732, 0.2693, 0.0659], ["O", 0.9862, 0.1015, 0.6638], ["O", 0.7083, 0.4103, 0.5786], ["O", 0.9549, 0.6185, 0.9401], ["O", 0.4456, 0.861, 0.2613], ["O", 0.1479, 0.3206, 0.4915], ["O", 0.0234, 0.3134, 0.3021], ["O", 0.5246, 0.6094, 0.3179], ["O", 0.545, 0.5749, 0.1288], ["O", 0.6226, 0.6152, 0.6638], ["Ge", 0.6647, 0.5999, 0.318], ["O", 0.7735, 0.2062, 0.6434], ["O", 0.6897, 0.3066, 0.0911], ["Sc", 0.5147, 0.7369, 0.194], ["Sc", 0.3744, 0.1675, 0.431], ["O", 0.5726, 0.4452, 0.9365], ["O", 0.0879, 0.4323, 0.9598], ["O", 0.0111, 0.8724, 0.6515], ["O", 0.7459, 0.5114, 0.0257], ["O", 0.8785, 0.3565, 0.9527], ["O", 0.5339, 0.3953, 0.2517], ["O", 0.2191, 0.8614, 0.3335], ["O", 0.2424, 0.5504, 0.8028], ["O", 0.5058, 0.5045, 0.5265], ["O", 0.9398, 0.3166, 0.7327], ["O", 0.6835, 0.7284, 0.2548], ["O", 0.7465, 0.5056, 0.2566], ["O", 0.5978, 0.0515, 0.7315], ["Ge", 0.3327, 0.9337, 0.2809], ["Ge", 0.4955, 0.6299, 0.7196], ["O", 0.9307, 0.6499, 0.5921], ["O", 0.7042, 0.5997, 0.4526], ["O", 0.3902, 0.6887, 0.6417], ["O", 0.6164, 0.1337, 0.9159], ["Ge", 0.1936, 0.3946, 0.6002], ["O", 0.7206, 0.3305, 0.8423], ["Ge", 0.446, 0.5102, 0.2237], ["Ge", 0.6901, 0.3856, 0.9776], ["Ge", 0.0305, 0.5691, 0.539], ["Ge", 0.6395, 0.5294, 0.5527], ["O", 0.3565, 0.7872, 0.0033], ["O", 0.2565, 0.3123, 0.6915], ["O", 0.3748, 0.13, 0.6018], ["O", 0.2558, 0.2368, 0.0823], ["Ge", 0.3515, 0.3358, 0.0553], ["O", 0.8713, 0.6597, 0.1518], ["O", 0.522, 0.1054, 0.4351], ["Ge", 0.6975, 0.812, 0.9831], ["Ge", 0.9135, 0.2165, 0.6366], ["O", 0.7017, 0.2419, 0.415]]}, "structure_after_r2scan": {"lattice_angstrom": [[13.297, 0.068, 0.333], [0.068, 11.433, 0.065], [0.333, 0.065, 12.67]], "sites_fractional": [["Ge", 0.3518, 0.4778, 0.8641], ["O", 0.5742, 0.1388, 0.2405], ["O", 0.4017, 0.5748, 0.9558], ["O", 0.4214, 0.2736, 0.7537], ["O", 0.3436, 0.441, 0.1367], ["O", 0.5879, 0.7679, 0.0241], ["Ge", 0.6936, 0.2843, 0.5381], ["Ge", 0.3922, 0.4527, 0.4705], ["O", 0.3264, 0.3484, 0.9319], ["Sc", 0.5856, 0.5795, 0.9715], ["O", 0.7733, 0.874, 0.0755], ["O", 0.0359, 0.5471, 0.4139], ["Sc", 0.1117, 0.5851, 0.9208], ["Sc", 0.2274, 0.6495, 0.6753], ["O", 0.4527, 0.4934, 0.7647], ["O", 0.1214, 0.9567, 0.479], ["O", 0.9075, 0.9522, 0.4917], ["Sc", 0.858, 0.9857, 0.3518], ["O", 0.3214, 0.9676, 0.4276], ["O", 0.2941, 0.5043, 0.5638], ["Ge", 0.7925, 0.7773, 0.182], ["Ge", 0.0162, 0.2028, 0.2321], ["O", 0.9169, 0.1299, 0.2915], ["O", 0.8655, 0.838, 0.2706], ["Ge", 0.6282, 0.1257, 0.3619], ["Ge", 0.4445, 0.8329, 0.9092], ["O", 0.9001, 0.4181, 0.1296], ["O", 0.8907, 0.7709, 0.7907], ["O", 0.3768, 0.3019, 0.5129], ["O", 0.3553, 0.4822, 0.3472], ["O", 0.7132, 0.0159, 0.3728], ["O", 0.74, 0.6898, 0.9144], ["O", 0.493, 0.8989, 0.6253], ["O", 0.5227, 0.7199, 0.84], ["Ge", 0.3506, 0.247, 0.6496], ["Ge", 0.0376, 0.392, 0.4087], ["O", 0.2029, 0.6517, 0.0222], ["O", 0.1066, 0.5147, 0.6269], ["O", 0.2773, 0.9764, 0.1989], ["Ge", 0.7939, 0.504, 0.1237], ["Ge", 0.3242, 0.6481, 0.0565], ["O", 0.3676, 0.6483, 0.1856], ["Sc", 0.5653, 0.2744, 0.7811], ["O", 0.9354, 0.3509, 0.4913], ["O", 0.1611, 0.7109, 0.5334], ["O", 0.1235, 0.1235, 0.2652], ["Ge", 0.8599, 0.3728, 0.8162], ["Ge", 0.8626, 0.6442, 0.8657], ["O", 0.2648, 0.8486, 0.6169], ["O", 0.1051, 0.7031, 0.7643], ["Ge", 0.2471, 0.126, 0.2142], ["Ge", 0.5977, 0.0418, 0.8836], ["Ge", 0.9877, 0.358, 0.0341], ["Sc", 0.5271, 0.0655, 0.6106], ["O", 0.0159, 0.2245, 0.0956], ["Ge", 0.5524, 0.2662, 0.1682], ["O", 0.3556, 0.8687, 0.8135], ["O", 0.6991, 0.9436, 0.8865], ["Ge", 0.2196, 0.8561, 0.4823], ["Ge", 0.9997, 0.7736, 0.7101], ["Ge", 0.38, 0.8539, 0.6767], ["O", 0.4947, 0.9673, 0.9411], ["Ge", 0.0113, 0.9882, 0.5562], ["O", 0.5907, 0.242, 0.6195], ["O", 0.3304, 0.1825, 0.3014], ["O", 0.8412, 0.5213, 0.7878], ["O", 0.4613, 0.2386, 0.0773], ["O", 0.0125, 0.1395, 0.5822], ["O", 0.7104, 0.4316, 0.5693], ["O", 0.9636, 0.6139, 0.9395], ["O", 0.454, 0.8648, 0.2607], ["O", 0.1508, 0.3438, 0.4656], ["O", 0.0352, 0.3466, 0.2816], ["O", 0.5158, 0.6096, 0.3017], ["O", 0.5329, 0.5609, 0.1112], ["O", 0.6062, 0.6292, 0.6529], ["Ge", 0.6467, 0.6016, 0.3023], ["O", 0.7945, 0.1986, 0.5807], ["O", 0.6696, 0.2857, 0.0977], ["Sc", 0.5085, 0.7424, 0.1696], ["Sc", 0.3766, 0.1316, 0.434], ["O", 0.5722, 0.4105, 0.9072], ["O", 0.0924, 0.4318, 0.9871], ["O", 0.0261, 0.9181, 0.6787], ["O", 0.7269, 0.4786, 0.0069], ["O", 0.9121, 0.3222, 0.9298], ["O", 0.5147, 0.3777, 0.2535], ["O", 0.253, 0.7862, 0.3602], ["O", 0.2451, 0.5414, 0.8086], ["O", 0.5058, 0.4887, 0.5211], ["O", 0.9316, 0.3141, 0.7112], ["O", 0.6673, 0.7372, 0.2332], ["O", 0.7206, 0.491, 0.2438], ["O", 0.5738, 0.0853, 0.7559], ["Ge", 0.3318, 0.8944, 0.2988], ["Ge", 0.4944, 0.6334, 0.7293], ["O", 0.9618, 0.6937, 0.5976], ["O", 0.6785, 0.621, 0.4334], ["O", 0.3878, 0.6939, 0.6712], ["O", 0.6049, 0.1867, 0.9243], ["Ge", 0.1908, 0.404, 0.5804], ["O", 0.739, 0.3105, 0.8371], ["Ge", 0.4357, 0.5041, 0.2239], ["Ge", 0.6714, 0.3313, 0.9651], ["Ge", 0.0566, 0.6182, 0.5298], ["Ge", 0.6258, 0.5433, 0.5396], ["O", 0.3877, 0.787, 0.0292], ["O", 0.2255, 0.2973, 0.6712], ["O", 0.3739, 0.1036, 0.608], ["O", 0.2531, 0.2085, 0.0966], ["Ge", 0.3459, 0.3117, 0.0653], ["O", 0.8343, 0.6491, 0.1196], ["O", 0.5237, 0.0957, 0.4508], ["Ge", 0.7029, 0.8245, 0.9739], ["Ge", 0.9182, 0.2452, 0.5912], ["O", 0.6724, 0.2629, 0.4054]]}, "run_times": ["r²SCAN and HSE06 on the channel's crystal in our DFT code (8 atoms): 8 s on 16 vCPUs (Intel Xeon).", "melt, quench and vibrations of the glass with PET-MAD, 6 runs (116 atoms): 2,376 to 3,223 s each on 4 vCPUs (AMD EPYC).", "r²SCAN relaxation of the glass in our DFT code, 6 runs (116 atoms): 226 to 711 s each on 16 vCPUs (AMD EPYC, Intel Xeon).", "levels of the glass in our DFT code, once with HSE06 and twice with dielectric-dependent PBE0, 6 runs (116 atoms): 438 to 780 s each on 16 vCPUs (AMD EPYC).", "melt and quench of the insulator on the channel with PET-MAD, 10 runs (296 atoms): 1,007 to 4,465 s each on 16 vCPUs (AMD EPYC, Intel Xeon).", "r²SCAN relaxation of the stack in our DFT code, 10 runs (392 atoms): 260 to 508 s each on 16 vCPUs (AMD EPYC, Intel Xeon)."]}